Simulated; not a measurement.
{"material": "amorphous Ge₆Te₈₃Se₁₁", "nominal_atomic_percent": {"Ge": 6.0, "Se": 11.0, "Te": 83.0}, "how_its_cells_were_made": "A learned potential (a NEP) cooled 6 melts of about 100 atoms (starting temperature 1200 K) at 0.7 K/ps, under 0.3 GPa, and another, PET-MAD, annealed them. VASP, in r²SCAN+rVV10 without spin, then relaxed each glass's atoms and volume at 0 K. The melts were cooled under a load, which was chosen to bring six trial glasses near their measured densities. So fast a quench leaves more disorder than a real glass has, and the composition may really crystallise or unmix.", "cell": "Number 1 of 6. One cell's values scatter about the glass's.", "atoms_in_the_cell": {"Ge": 6, "Se": 11, "Te": 83}, "structure": {"method": "A learned potential's quench, last relaxed in r²SCAN+rVV10 by our DFT code.", "cubic_cell_side_angstrom": 15.312, "positions_angstrom": {"Ge": [[2.62, 4.47, 10.3], [3.89, 14.45, 13.37], [1.99, 2.41, 13.38], [6.62, 0.33, 14.42], [3.43, 15.14, 4.08], [9.35, 1.08, 0.44]], "Se": [[0.49, 3.15, 15.06], [4.97, 14.3, 0.19], [13.48, 6.25, 11.88], [5.41, 0.69, 12.37], [7.35, 2.38, 0.06], [15.21, 11.3, 11.79], [14.97, 6.48, 8.92], [1.29, 2.69, 11.09], [1.68, 0.0, 13.48], [5.17, 0.25, 7.65], [8.76, 14.59, 14.28]], "Te": [[9.19, 12.97, 7.42], [11.49, 7.84, 2.91], [8.28, 2.63, 7.57], [1.73, 0.53, 2.19], [3.4, 3.84, 7.84], [9.23, 4.4, 9.63], [1.71, 6.88, 10.37], [0.36, 4.96, 6.59], [4.16, 3.78, 14.01], [6.01, 6.09, 0.37], [11.7, 0.73, 12.08], [7.97, 0.14, 10.65], [11.81, 9.74, 0.96], [0.72, 3.89, 3.77], [13.51, 11.55, 3.11], [3.59, 12.17, 12.11], [6.92, 0.42, 5.74], [5.7, 5.7, 4.5], [6.67, 13.16, 9.9], [9.55, 9.2, 4.39], [12.33, 3.33, 8.9], [14.76, 9.32, 13.42], [4.48, 4.54, 2.01], [8.36, 11.9, 1.08], [1.81, 9.97, 0.98], [14.83, 2.52, 7.79], [8.61, 5.44, 1.21], [2.63, 12.54, 7.86], [11.58, 2.23, 15.08], [10.58, 15.05, 9.68], [2.1, 6.91, 3.43], [14.88, 9.77, 5.84], [14.86, 10.31, 9.42], [11.59, 4.0, 1.92], [13.23, 13.71, 12.58], [5.45, 2.34, 9.19], [2.48, 10.04, 9.04], [2.15, 8.63, 13.79], [5.25, 8.25, 12.43], [14.86, 14.67, 9.92], [12.53, 5.74, 14.28], [9.07, 5.95, 13.18], [12.75, 15.07, 6.39], [7.17, 6.36, 7.08], [6.24, 9.56, 6.2], [15.01, 15.31, 4.45], [9.71, 9.11, 14.38], [1.01, 11.72, 3.62], [5.74, 10.86, 13.6], [11.48, 7.73, 10.47], [1.4, 5.66, 14.67], [4.76, 6.69, 8.38], [7.34, 14.0, 2.58], [9.61, 9.23, 8.6], [14.08, 12.86, 8.07], [12.87, 3.65, 11.6], [1.67, 7.98, 5.92], [13.09, 13.87, 1.68], [11.5, 9.8, 12.33], [4.95, 4.79, 11.45], [1.92, 0.29, 6.2], [7.9, 11.53, 11.77], [11.76, 12.88, 14.78], [12.12, 6.41, 7.52], [6.12, 12.29, 5.83], [5.29, 1.62, 3.81], [14.48, 7.0, 0.43], [8.45, 3.39, 12.13], [10.2, 5.54, 5.46], [2.41, 14.2, 9.99], [10.41, 11.74, 9.7], [5.51, 9.51, 8.91], [3.87, 8.84, 2.38], [4.2, 12.59, 3.74], [9.53, 0.28, 2.92], [7.73, 7.65, 11.4], [11.25, 12.8, 5.55], [13.56, 2.66, 3.55], [7.88, 4.24, 3.65], [7.63, 9.57, 2.39], [11.89, 9.11, 6.83], [1.76, 13.11, 1.25], [10.61, 2.84, 6.02]]}}, "density": {"method": "The volume that VASP's r²SCAN+rVV10 gave after the learned potential's quench.", "known_error": "It was about 4% under the measured density in 32 chalcogenide glasses and films.", "g_per_cm3": 5.5}, "thermal_conductivity": {"method": "Calculated by the harmonic theory of Allen and Feldman, in r²SCAN+rVV10 without spin, by our plane-wave PAW DFT code. That relaxed the cell's atoms again at its volume, to 0.003 eV/Å, and found its force constants by perturbation theory, at 300 eV and Γ. They were interpolated to 4×4×4 wavevectors, with the long-ranged forces of the Born charges. A mode's diffusivity sums its couplings to the others by the heat flux, and we gave that sum's delta function a Gaussian's standard deviation of 0.26 meV, which is four spacings of the lower half of the modes. The modes have Bose–Einstein statistics, and the structure is frozen at every temperature. Anharmonicity, the long free paths of sound waves, any electrons' heat and a film's interfaces are left out.", "known_error": "It usually reads low, and it failed its check on changes. For about 35 chalcogenide glasses and films at room temperature, it gave a median of about 0.75 of the measured value, and 0.6 to 1.15 for eight in ten. Most bulk selenides read about 0.7, as did Ge₂Sb₂Te₅, the best-measured film, while one laboratory's films and two Te-rich glasses mostly read high. It followed the changes among bulk Ge–Ga–Se glasses, but among like tellurides it did worse than assuming none. Other temperatures are unchecked, and many such glasses soften or crystallise below 600 K.", "at_300_k_w_per_m_k": 0.134, "along_x_y_and_z_at_300_k_w_per_m_k": [0.127, 0.143, 0.131], "by_temperature_w_per_m_k": {"100 K": 0.127, "150 K": 0.131, "200 K": 0.133, "250 K": 0.133, "300 K": 0.134, "400 K": 0.134, "500 K": 0.134, "600 K": 0.134}}, "dielectric_response": {"method": "Perturbation theory in r²SCAN+rVV10 by our DFT code, on one shifted k-point, with the ions' part from the harmonic modes at Γ. One soft mode can dominate that part in a cell.", "known_error": "These weren't checked against measurements, and defect levels in a quenched cell's gap can inflate them. In 99 chalcogenide cells the electronic constant was a median 6% above that of a method in VASP, and the static one 9%. In this cell, the program warned that the k-points may be too few for this response.", "electronic_dielectric_constant": 18.2, "static_dielectric_constant": 38.4, "mean_born_charges_e": {"Ge": 2.36, "Se": -1.65, "Te": 0.05}}, "run_times": ["r²SCAN+rVV10 relaxation, perturbation theory with a field and Allen–Feldman sums in our DFT code (100 atoms): 3,374 s on 16 vCPUs (AMD EPYC)."]}